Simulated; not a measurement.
{"formula": "CaIr2Ge2", "space_group": "I4/mmm", "property": "phonon-limited electrical resistivity", "method": {"name": "Harmonic phonons and their coupling to the electrons by linear response in PBEsol, with spin–orbit coupling, and then the Boltzmann equation, whose result our own script scales to the converged plasma energy", "program": "dft", "known_error": "In our tests on 16 heavy metals it gave 0.6 to 1.3 times the measured resistivities, and typically 0.85 times."}, "notes": ["The mesh of phonons stands for a supercell 12 Å wide. The electrons' smearing of 0.4 eV, with which the phonons were calculated, can hide a weak charge-density wave. For the sums over the Fermi surface, the phonons and their coupling were interpolated onto a much denser mesh.", "The resistivity that is given without an axis is the inverse of the conductivity's mean over directions, the mean free path is a mean too, and the plasma energy a root mean square.", "In our tests on 19 superconductors, which were without spin–orbit coupling, λ in PBEsol missed the value inferred from experiment by a factor of 1.4 on average.", "It's in PBEsol since the DFT code's linear response in r²SCAN doesn't take spin–orbit coupling."], "caution": "Some of these results are doubtful; see the notes after them.", "values": {"resistivity_300K_microohm_cm": 17, "resistivity_by_axis_300K_microohm_cm": {"a": 22, "c": 12}, "resistivity_rise_300K_percent_per_K": 0.36, "resistivity_77K_microohm_cm": 2.9, "resistivity_of_8nm_wire_along_best_of_three_axes_300K_microohm_cm": 27, "current_weighted_mean_free_path_300K_nm": 11, "drude_lifetime_300K_fs": 17, "electronic_thermal_conductivity_by_wiedemann_franz_300K_W_per_m_K": 42, "plasma_energy_eV": 4.1, "plasma_energy_by_axis_eV": {"a": 3.7, "c": 4.8}, "root_mean_square_fermi_speed_1e6_m_per_s": 0.64, "states_of_both_spins_at_fermi_level_per_eV_per_atom": 0.28, "electron_phonon_coupling_lambda": 0.24, "transport_electron_phonon_coupling": 0.25, "phonon_energy_below_which_half_of_the_transport_coupling_lies_meV": 14, "phonon_energy_below_which_half_of_the_resistivity_at_77K_lies_meV": 12}, "structure": {"cell": {"a": 4.16, "c": 10.355}, "sites": [["Ca", "2a", 0, 0, 0], ["Ir", "4d", 0, 0.5, 0.25], ["Ge", "4e", 0, 0, 0.375]], "relaxed_in": "r²SCAN", "starting_structure": "a calculated one from the Materials Project"}, "ground_state": {"method": "r²SCAN", "program": "dft", "energy_above_hull_meV_per_atom": 0, "magnetic_order": "none"}, "notes_on_the_results": {"notes": ["The values aren't for the structure given, but for the one to which it relaxes again in PBEsol without spin–orbit coupling, where its volume is 1.4% smaller.", "In μΩ cm, the resistivity is 1207 times the transport coupling, λ_tr, over the square of the plasma energy in eV, times 0.96 for how fully 300 K excites the phonons, and times 1.00 for the rest: the current favours the states that scatter least, and the bands change within kT of the Fermi level. The rise with temperature and the value at 77 K are by Ziman's formula, which at 77 K lay 10 to 80% above the full Boltzmann equation in our tests.", "The wire is a square one along c, the best of three directions at right angles, whose walls scatter every electron diffusely. Wires in other directions may differ: in our two tests on cubic metals, they gave up to 7% more in NiAl, and about twice as much in ReO₃.", "The mean free path isn't scaled to the converged plasma energy, and its convergence with the mesh for the Fermi surface wasn't checked. With an eighth of the points on the mesh for the Fermi surface, the resistivity comes out 3% higher, and changes by up to 3% along single directions, and the wire's differs by 2%. The full mesh's density of states is within 3% of the converged one. The phonons' own mesh wasn't refined. At q = (0.5, 0, 0.5) in the reciprocal axes of the cell that is given, where a distortion would double the primitive cell, the phonons are merely interpolated, so an instability there could be missed."]}, "run_times": {"this_property": ["PBEsol single point, 2 runs (5 atoms): 5 s (128 k-points) and 8 s (972 k-points) on 4 vCPUs (AMD EPYC).", "PBEsol relaxation (5 atoms, 512 k-points, 5 steps): 10 s on 4 vCPUs (AMD EPYC).", "PBEsol+SOC DFPT electron–phonon coupling with its ground state, Boltzmann resistivity and Eliashberg equations (5 atoms, 432 k-points, 16-point q-mesh, 8,192-point fine k- and q-mesh): 44 min on 60 vCPUs (AMD EPYC).", "Together these used 44 vCPU-hours."]}}